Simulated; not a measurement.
{"formula": "Mo6PCl17", "space_group": "Imm2", "property": "Bader charges", "method": {"name": "r²SCAN+U+rVV10 (U = 2.7 eV on Mo), with Bader's analysis of the density", "program": "our DFT code", "known_error": "In our tests on over 100 crystals, our DFT code's and VASP's mean charges of an element differed by 0.01 e in the median, and by about 0.3 e at most, in perchlorates, where our DFT code's match a calculation with all the electrons."}, "notes": ["Sites are numbered by element in the order of the structure's list, and are given only where an element's atoms differ by 0.05 e or more.", "A Bader charge is not an oxidation state: in a salt it's usually smaller, and in an alloy it also counts how the atoms share the space.", "Our own script averages the atoms' charges, and gives any maximum of the density on a bond between two like atoms of a non-metal or metalloid to those atoms.", "The remaining notes are on the crystal's structure and ground state.", "r²SCAN+U+rVV10 can choose the wrong magnetic order, or give one to a crystal that really has none."], "caution": "The crystal's structure or ground state is in some doubt; see the notes after the results.", "values": {"mean_charges_e": {"Mo": 1.68, "P": -1.09, "Cl": -0.53}, "charges_of_unlike_sites_e": {"Mo1": 1.63, "Mo2": 1.71, "Mo3": 1.69, "Cl1": -0.56, "Cl2": -0.55, "Cl3": -0.59, "Cl4": -0.54, "Cl5": -0.46, "Cl6": -0.47, "Cl7": -0.53, "Cl8": -0.55}, "mean_basin_volumes_Å3": {"Mo": 13.4, "P": 22.2, "Cl": 28.2}}, "structure": {"cell": {"a": 7.169, "b": 16.537, "c": 9.834}, "sites": [["Mo", "4c", 0.2549, 0, 0], ["Mo", "4d", 0, 0.0908, 0.4243], ["Mo", "4d", 0, 0.1558, 0.1381], ["P", "2a", 0, 0, 0.1927], ["Cl", "2a", 0, 0, 0.8321], ["Cl", "2b", 0, 0.5, 0.3204], ["Cl", "2b", 0, 0.5, 0.6763], ["Cl", "4c", 0.2368, 0, 0.52], ["Cl", "4d", 0, 0.1733, 0.6129], ["Cl", "4d", 0, 0.2958, 0.1168], ["Cl", "8e", 0.2567, 0.3303, 0.8151], ["Cl", "8e", 0.2538, 0.1476, 0.9739]], "relaxed_in": "r²SCAN+U+rVV10 (U = 2.7 eV on Mo)", "starting_structure": "a guess, made by putting other elements into another crystal's structure, and relaxing or resizing it with learned potentials"}, "ground_state": {"method": "r²SCAN+U+rVV10", "program": "our DFT code", "energy_above_hull_meV_per_atom": 198, "magnetic_order": "antiferromagnetic"}, "notes_on_the_results": {"notes": ["The remaining notes are on the crystal's structure and ground state.", "The crystal's relaxation moved far from the starting structure.", "The lowest calculated mixture of competing phases rests on the fitted energy of Mo, with which that metal's compounds are usually off by 0.1 eV for each of its atoms, and seldom by over 0.3. Alloys and other metal-rich compounds of Mo are left out in r²SCAN+U+rVV10, and one of them might lower the mixture.", "In its magnetic order, a distortion shifts atoms by up to 0.01 Å, which is averaged out in the structure that is given.", "A U works against bonds between atoms of Mo or W, and favours moments in their place. In this crystal, atoms of Mo or W have moments, and their polyhedra share edges or faces. Not all such neighbours really bond. But if these do, their moments, their couplings and the gap may be false, and a form with shorter bonds may be more stable.", "The gap in r²SCAN+U+rVV10 may be too narrow, but a U on Mo or W can also open a gap in a crystal that is really a metal."]}, "run_times": {"this_property": ["Our DFT code, r²SCAN+U+rVV10 single point with Bader charges (48 atoms, 48 k-points, spin-polarised): 19 min on 16 vCPUs (Intel Xeon)."]}}